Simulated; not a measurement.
{"formula": "Co", "space_group": "P6_3/mmc", "property": "relaxed structure and ground state", "method": {"name": "MS2", "program": "VASP 6.6.1", "in_general": "The crystal is relaxed with density functional theory in VASP, a plane-wave PAW code, using MS2, a meta-GGA functional, with spin. DFT starts from a learned potential's guess (PET-MAD or PET-OMat) where that lies near the starting structure, and from the starting structure too where the guess goes far. A few collinear magnetic orders are tried wherever a moment survives, and the relaxation keeps the starting symmetry unless such an order lowers it. All this is at 0 K, for perfectly ordered crystals, without zero-point energy, spin–orbit coupling, a Hubbard U or long-range dispersion forces. VASP gives the energies, forces and stresses, and our own optimiser moves the atoms and the cell, with the stress corrected for the finite cutoff. In our tests, runs on one structure settled in states up to 0.17 eV per atom apart, and volumes were up to 8% too small.", "caveats": ["In our tests on magnetic metals, MS2's runs in VASP on one structure settled in states up to 0.17 eV per atom apart."]}, "caution": "Some of these results are doubtful; see the notes after them.", "values": {"volume_Å3_per_atom": 10.73, "density_g_per_cm3": 9.12, "formation_energy_eV_per_atom": 0.092, "band_gap_eV": 0.0, "magnetic_order": "antiferromagnetic", "net_spin_moment_μB_per_formula_unit": 0.0, "largest_atomic_spin_moment_μB": 0.78}, "structure": {"cell": {"a": 2.464, "c": 4.08}, "sites": [["Co", "2c", "1/3", "2/3", 0.25]], "relaxed_in": "MS2", "starting_structure": "a measured one from the Crystallography Open Database", "before_relaxation": {"space_group": "P6_3/mmc", "cell": {"a": 2.507, "c": 4.07}, "sites": [["Co", "2c", "1/3", "2/3", 0.25]]}}, "measured": ["Measured at an unlisted temperature: a = 2.507 Å and c = 4.070 Å (Taylor and Floyd, Acta Crystallographica, 1950; COD 9010967). The relaxed volume is 3.2% smaller."], "notes_on_the_results": {"notes": ["Relaxed Co: space group P6_3/mmc, 2 atoms in the primitive cell, 10.73 Å³ per atom, 9.12 g/cm³", "Neighbours: Co has 12 Co (6 at 2.46 and 6 at 2.49 Å) [anticuboctahedron].", "Formation energy: 0.092 eV per atom, from ferromagnetic fcc Co (space group Fm-3m, not its usual form).", "Magnetism: antiferromagnetic, with no net moment. Spins are parallel out to 2.46 Å, and opposed in half of the Co–Co pairs at 2.49 Å and in half at 3.50 Å. The spins form (001) layers 2.0 Å apart, two up and two down. The moments within atomic spheres, whose radii are about 0.4 of each atom's shortest bond and so grow with it, are Co ±0.78 μB.", "This is the lowest state found from 12 collinear starts. On one structure close to the final one, rougher runs with fewer k-points give the states these energies in meV per Co, by the share of Co–Co pairs that are opposed: this order (none at 2.46 Å and half at 2.49 Å), −92; parallel (1.8 μB on Co), 0; none at 2.46 Å and all at 2.49 Å (1.5 μB on Co), +53; 2/3 at 2.46 Å and 1/3 at 2.49 Å (1.5 μB on Co), +263. With each relaxed and with the full k-points, this state lies 92 meV per Co below parallel spins.", "This order shifts atoms by up to 0.01 Å, which is averaged out in the structure above.", "Band gap (MS2): none, so it is a metal. The density of states at the Fermi level, averaged over about 0.1 eV, is 0.58 per eV per atom."]}, "run_times": {"this_calculation": ["VASP, MS2 single point, 16 runs (light settings): from 68 s (2 atoms, 320 k-points, spin-polarised) to 39 min (4 atoms, 1,125 k-points, spin-polarised) on 4 vCPUs (AMD EPYC), summing to 1.9 h.", "VASP, MS2 single point, 2 runs (spin-polarised, light settings): 83 min (4 atoms, 1,500 k-points) and 2.5 h (8 atoms, 640 k-points) on 16 vCPUs.", "The learned potential PET-OMat, finite-difference Hessian to precondition DFT's relaxation, 6 runs: from 6 s (4 atoms) to 10 s (2 atoms) on 4 vCPUs (AMD EPYC), summing to 51 s.", "VASP, MS2 relaxation, 6 runs (spin-polarised): from 5.2 min (2 atoms, 2,560 k-points, 4 steps) to 2.8 h (4 atoms, 3,388 k-points, 4 steps) on 16 vCPUs, summing to 6.4 h.", "VASP, MS2 single point with band energies (4 atoms, 3,388 k-points, bands at 303 k-points, spin-polarised): 38 min on 16 vCPUs (AMD EPYC).", "Together these used 183 vCPU-hours."]}}